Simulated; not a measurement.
{"formula": "Sr2CaGeO", "space_group": "P4/mmm", "property": "orbital make-up of the electronic states", "method": {"name": "r²SCAN, with Löwdin's projections of the states", "program": "our DFT code", "known_error": "In our tests on 61 crystals, our DFT code and VASP agreed within 0.05 eV on a centre and 1 point on a share nine times in ten, but another choice of orbitals often changes a share by 10 to 60% of itself, and typically moves a centre by 0.1 eV, or by 0.3 for an early metal's d and 0.7 for a metal's p."}, "notes": ["Our DFT code projects the states on free atoms' orbitals, made orthogonal by Löwdin's method, and our own script averages over energy, so counts and shares are approximate.", "A shell's centre is the mean energy of the middle 80% of its filled states, over all its element's atoms, and its marks are the means around their 10% and 90% points. Its count includes its share of the bonds, so a formally empty shell has one too.", "What a shell has below the lowest energy that is counted, as in the 2s bands of N, O and F, is left out, so its count can be short.", "Energies are from the Fermi level, and states are counted down to −12 eV, or −17 for Ge 4s. A shell may have gaps between its marks, so its centre is a mean and needn't be a level. Weight in a distant band can pull a mark far out, and the centre too.", "Densities of states are of both spins, and are converged to about 5%, except beside narrow peaks and in dips. Those at the Fermi level are averaged over about 0.1 eV, so beside a steep edge they take in its tail.", "The rest of the states lies in shells that aren't named, such as most elements' outer s, or in no orbital, as between the atoms. Most metals' empty p shells aren't projected on, so their neighbours' counts and shares take in part of that weight.", "The empty d shells of Sr and Ca are projected on for the shares, and not for the counts.", "The d shells of Sr and Ca are wide enough to take in part of the neighbours' states, so their weight at the Fermi level can be too high."], "caution": "The crystal's structure or ground state is in some doubt; see the notes after the results.", "values": {"filled_shells": {"Ge 4s": {"electrons_per_atom": 1.7, "centre_eV": -7.77, "lower_mark_eV": -8.0, "upper_mark_eV": -7.3}, "Ge 4p": {"electrons_per_atom": 4.4, "centre_eV": -1.59, "lower_mark_eV": -2.4, "upper_mark_eV": -0.9}, "O 2p": {"electrons_per_atom": 5.4, "centre_eV": -5.0, "lower_mark_eV": -5.6, "upper_mark_eV": -4.4}}, "states_at_the_fermi_level_per_eV_per_atom": 0.009, "mean_states_per_eV_per_atom_in_ranges_from_the_fermi_level": {"−1.5 to 0 eV": 0.36, "−0.3 to 0 eV": 0.009, "0 to 0.3 eV": 0.021, "0 to 1.5 eV": 0.35}, "shares_at_the_fermi_level_percent": {"Sr 4d": 38, "Ge 4p": 31, "Ca 3d": 23, "Ge 4s": 1, "the rest": 8}, "states_at_the_fermi_level_per_eV_per_atom_of_its_element": {"Sr 4d": 0.008, "Ca 3d": 0.01, "Ge 4s": 0.0, "Ge 4p": 0.014, "O 2p": 0.0}}, "structure": {"cell": {"a": 5.016, "c": 4.789}, "sites": [["Sr", "2e", 0, 0.5, 0.5], ["Ca", "1a", 0, 0, 0], ["Ge", "1c", 0.5, 0.5, 0], ["O", "1b", 0, 0, 0.5]], "relaxed_in": "r²SCAN", "starting_structure": "a calculated one from the Alexandria database"}, "ground_state": {"method": "r²SCAN", "program": "our DFT code", "energy_above_hull_meV_per_atom": 65, "magnetic_order": "none"}, "notes_on_the_results": {"notes": ["Within 1.5 eV of the Fermi level the density of states, per eV and atom and averaged over about 0.1 eV, is highest (1.02) at the upper end of that range. Within 1.5 eV of the Fermi level it is lowest (0.004) at −0.05 eV.", "The remaining notes are on the crystal's structure and ground state.", "The ground state's bands, in r²SCAN, touch or overlap only slightly, and that functional can close a real gap."]}, "run_times": {"this_property": ["Our DFT code, r²SCAN single point with density of states, 2 runs (5 atoms, 6×6×6 k-mesh, 2,366-point k-mesh for the density of states): 26 s each on 4 vCPUs (AMD EPYC).", "Of these, the runs added for the analysis of the shells (methods run: r²SCAN) used 1.7 vCPU-minutes.", "Of these, the runs added for the analysis of the Fermi level (methods run: r²SCAN) used 1.7 vCPU-minutes.", "A calculation may also rest on runs that weren't added for it."]}}